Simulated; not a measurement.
{"formula": "MnTiGeO6", "space_group": "P4_2nm", "property": "lattice thermal conductivity", "of": {"temperature_K": 600}, "method": {"name": "the phonons' Boltzmann equation with three-phonon, four-phonon and isotope scattering but none by spins, and wave-like tunnelling between branches, on forces from r²SCAN+U", "program": "The DFT code, phono3py 4.13 and FourPhonon 1.3, with our own scripts for the force constants", "known_error": "In our test of r²SCAN near 300 K on 44 crystals that are bonded in three dimensions, it lay typically 13% above single crystals' measured values and 50% above polycrystals', and one in ten was off by a factor of 2. None of those was a metal or a magnet, or held hydrogen."}, "notes": ["The crystal is taken as perfectly ordered, and any mixing of its elements on one kind of site, as in a solid solution, would usually lower the conductivity, and greatly if their masses differ widely.", "The conductivity is a mean over directions, for the perfect lattice as it is at 0 K, whether or not that survives to this temperature.", "The force constants were fitted to the forces in 78 randomly displaced supercells, with Born charges found by perturbation theory with PBEsol+U, on the crystal as relaxed in that, with a U of 3.9 eV on Mn.", "The forces are those of the ferromagnetic state that was calculated, at 0 K. Heat that the spins carry is left out, and so is their scattering of phonons. That scattering would lower the lattice's part, above all where the spins are disordered. In our test at 300 K, MnF₂, MnO and MnTe, and NiO and Fe₂O₃ with a U, came out at 0.7 to 1.4 times their measured conductivities, but Cr₂O₃ at 3.4 times.", "The strongest bonds set the cubic forces' share, which says little of a loosely held atom.", "The carriers' medians are weighted by the heat that each mode carries, and that of the free path needn't be the product of the other two. These medians follow whichever modes still carry the heat, so more scattering can raise them.", "Branches are counted from the lowest at each wavevector.", "The phonons' mesh has 405 wavevectors, and a listed mode's share of the heat is that of all its equivalent wavevectors together. The modes nearest Γ also stand for the longer waves that the mesh misses, so their shares, and those of the lowest frequencies, depend on the mesh.", "Tunnelling between branches is in the conductivity, and is left out of the shares of the heat and of the medians.", "The heat capacity and the diffusivity too are the vibrations' alone.", "Wavevectors q are in the reciprocal axes of the conventional cell.", "The remaining notes are on the crystal's structure and ground state.", "In our tests on oxides, the gap in r²SCAN with a U missed measured ones by 0.5 eV on average, and was about as often too wide as too narrow.", "r²SCAN+U can choose the wrong magnetic order, or give one to a crystal that really has none."], "caution": "The crystal's structure or ground state is in some doubt; see the notes after the results.", "values": {"conductivity_W_per_m_K": 8.4, "conductivity_by_axis_W_per_m_K": {"a": 7.7, "b": 7.7, "c": 9.8}, "isotopically_pure_conductivity_W_per_m_K": 8.5, "conductivity_in_100_nm_grains_W_per_m_K": 6.4, "conductivity_by_axis_within_one_100_nm_grain_W_per_m_K": {"a": 6.1, "b": 6.1, "c": 7.2}, "frequency_below_which_heat_is_carried_in_100_nm_grains_cm-1": {"50%": 134, "90%": 332}, "percent_of_heat_by_the_lowest_three_branches_in_100_nm_grains": 54, "lattice_thermal_diffusivity_mm2_per_s": 2.2, "isochoric_heat_capacity_MJ_per_m3_K": 3.87, "heat_carriers": {"median_free_path_nm": 21, "median_speed_km_per_s": 4.6, "median_lifetime_ps": 3.4, "percent_of_heat_capacity_that_carries_half_the_heat": 0.72}, "frequency_below_which_heat_is_carried_cm-1": {"50%": 107, "90%": 299}, "percent_of_heat_by_frequency_cm-1": {"0 to 50": 11, "50 to 100": 31, "100 to 150": 25, "150 to 200": 11, "200 to 250": 7, "250 to 300": 5, "300 to 350": 4, "350 to 400": 2, "over 400": 4}, "percent_of_heat_by_branch": {"1": 29, "2": 16, "3": 20, "4": 4, "5": 6, "6": 1, "7 to 54": 24}, "modes_that_carry_the_most_heat": [{"branch": 3, "at": "q = (1/9, 0, 1/5)", "equivalent_wavevectors": 8, "frequency_cm-1": 102, "speed_km_per_s": 9.0, "lifetime_ps": 7.2, "percent_of_heat": 5.8}, {"branch": 3, "at": "q = (0, 0, 1/5)", "equivalent_wavevectors": 2, "frequency_cm-1": 76, "speed_km_per_s": 9.8, "lifetime_ps": 20, "percent_of_heat": 5.2}, {"branch": 1, "at": "q = (1/9, 0, 0)", "equivalent_wavevectors": 4, "frequency_cm-1": 43, "speed_km_per_s": 5.1, "lifetime_ps": 27, "percent_of_heat": 4.3}, {"branch": 3, "at": "q = (1/9, 0, 0)", "equivalent_wavevectors": 4, "frequency_cm-1": 64, "speed_km_per_s": 7.6, "lifetime_ps": 9.7, "percent_of_heat": 3.4}, {"branch": 1, "at": "q = (1/9, 0, 1/5)", "equivalent_wavevectors": 8, "frequency_cm-1": 53, "speed_km_per_s": 4.6, "lifetime_ps": 13, "percent_of_heat": 2.8}, {"branch": 1, "at": "q = (1/9, 1/9, 0)", "equivalent_wavevectors": 4, "frequency_cm-1": 39, "speed_km_per_s": 3.3, "lifetime_ps": 47, "percent_of_heat": 2.7}, {"branch": 1, "at": "q = (1/9, 1/9, 1/5)", "equivalent_wavevectors": 8, "frequency_cm-1": 55, "speed_km_per_s": 4.2, "lifetime_ps": 15, "percent_of_heat": 2.5}, {"branch": 1, "at": "q = (2/9, 1/9, 0)", "equivalent_wavevectors": 8, "frequency_cm-1": 80, "speed_km_per_s": 6.8, "lifetime_ps": 6.3, "percent_of_heat": 2.2}], "heat_capacity_weighted_anharmonic_linewidth_percent_of_frequency": 3.3, "cubic_forces_at_classical_thermal_displacements_percent_of_harmonic": 18, "four_phonon_percent_of_heat_carrying_phonons_scattering": 7, "tunnelling_percent_of_conductivity": 13}, "structure": {"cell": {"a": 4.473, "c": 8.73}, "sites": [["Mn", "2a", 0, 0, 0], ["Ti", "2a", 0, 0, 0.331], ["Ge", "2a", 0, 0, 0.6661], ["O", "4c", 0.1888, 0.1888, 0.832], ["O", "4c", 0.1971, 0.1971, 0.5041], ["O", "4c", 0.1981, 0.1981, 0.164]], "relaxed_in": "r²SCAN+U (U = 1.7 eV on Mn and 1.4 eV on Ti)", "starting_structure": "a calculated one from the Alexandria database"}, "ground_state": {"method": "r²SCAN+U", "program": "dft", "energy_above_hull_meV_per_atom": 22, "magnetic_order": "ferromagnetic", "kind_of_order_is_decided_in_this_method": false}, "notes_on_the_results": {"notes": ["The conductivity would be 7% higher without four-phonon scattering, and 1% higher in the relaxation-time approximation.", "Our own correction for the longest sound waves, which phono3py's mesh samples poorly, gives 13% of the conductivity.", "The grains' walls are taken to scatter every phonon. The conductivity in grains includes 1.1 W/(m K) of tunnelling, which was calculated again with the walls' scattering added to the modes' widths. The values by axis within one grain include tunnelling.", "Tunnelling isn't calculated again for the mean values without four-phonon scattering and with one isotope of each element, but is held at 1.1 W/(m K).", "By the fitted force constants, the lowest optical mode at Γ is 125 cm⁻¹, moving the atoms mostly perpendicular to c, with 52% of its kinetic energy on Ti and 39% on Ge; and the lowest mode of the waves that double the cell, at Z, is 86 cm⁻¹, moving the atoms mostly perpendicular to c, with 33% of its kinetic energy on Ge, 29% on Ti, 22% on O and 16% on Mn. A mode can be low because its atoms are heavy, so these shares needn't show which atom is held most loosely.", "A separate calculation of its harmonic spectrum, by frozen waves, found no imaginary mode at its own wavevectors.", "The remaining notes are on the crystal's structure and ground state.", "The magnetic order is undecided, since the lowest states are too close to rank with confidence.", "The gap depends on the order: in r²SCAN+U and on the same k-points, another state, with opposed spins and no net moment, has a gap that is 0.47 eV wider."]}, "run_times": {"this_property": ["Drawing of randomly displaced supercells: 3 s on 4 vCPUs (AMD EPYC).", "r²SCAN+U single point, 82 runs (spin-polarised): from 14 s (72 atoms, 2×2×2 k-mesh) to 1.8 min (90 atoms, 3×3×3 k-mesh) on 16 vCPUs (AMD EPYC), summing to 45 min.", "PBEsol+U single point, 14 runs (18 atoms, spin-polarised): from 10 s (36 k-points, light settings) to 35 s (288 k-points) on 4 vCPUs (AMD EPYC), summing to 4.0 min.", "PBEsol+U search for the lowest filling of the orbitals, 2 runs (18 atoms, 18 k-points, spin-polarised, light settings): 10 s each on 4 vCPUs (AMD EPYC).", "PBEsol+U relaxation (18 atoms, 100 k-points, spin-polarised, 5 steps): 12 s on 16 vCPUs (AMD EPYC).", "PBEsol+U single point with band energies (18 atoms, 216 k-points, bands at 91 k-points, spin-polarised): 19 s on 16 vCPUs (AMD EPYC).", "PBEsol+U single point with band energies (18 atoms, 216 k-points, bands at 3 k-points, spin-polarised): 24 s on 4 vCPUs (AMD EPYC).", "PBEsol+U DFPT permittivity and Born charges with their ground state (18 atoms, 216 k-points, 288-point k-mesh for the field's response in a reduced basis, spin-polarised): 7.8 min on 16 vCPUs (AMD EPYC).", "phono3py and FourPhonon, phonon Boltzmann transport with three-phonon scattering and randomly sampled four-phonon processes, after a fit of force constants to given forces (18 atoms, 405 three-phonon q-points): 3.7 min on 16 vCPUs (AMD EPYC).", "Together these used 16 vCPU-hours."]}}